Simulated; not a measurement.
{"formula": "PtGe", "space_group": "Pnma", "property": "relaxed structure and ground state", "method": {"name": "vdW-DF2", "program": "VASP 6.6.1", "in_general": "The crystal is relaxed with density functional theory in VASP, a plane-wave PAW code, using vdW-DF2, a nonlocal van der Waals functional, with spin. DFT starts from a learned potential's guess (PET-MAD or PET-OMat) where that lies near the starting structure, and from the starting structure too where the guess goes far. A few collinear magnetic orders are tried wherever a moment survives, and the relaxation keeps the starting symmetry unless such an order lowers it. All this is at 0 K, for perfectly ordered crystals, without zero-point energy, spin–orbit coupling or a Hubbard U. VASP gives the energies, forces and stresses, and our own optimiser moves the atoms and the cell, with the stress corrected for the finite cutoff."}, "structure": {"cell": {"a": 6.102, "b": 3.891, "c": 6.477}, "sites": [["Pt", "4c", 0.0132, 0.25, 0.2017], ["Ge", "4c", 0.302, 0.25, 0.9115]], "relaxed_in": "vdW-DF2", "starting_structure": "a measured one from the Crystallography Open Database", "before_relaxation": {"space_group": "Pnma", "cell": {"a": 5.719, "b": 3.697, "c": 6.084}, "sites": [["Pt", "4c", 0.0005, 0.25, 0.1908], ["Ge", "4c", 0.315, 0.25, 0.91]]}}, "values": {"volume_Å3_per_atom": 19.22, "density_g_per_cm3": 11.56, "formation_energy_eV_per_atom": -0.335, "band_gap_eV": 0.0, "magnetic_order": "none"}, "measured": ["Measured at an unlisted temperature: a = 5.719 Å, b = 3.697 Å and c = 6.084 Å (Graeber et al., Acta Crystallographica B 29, 1991, 1973; COD 2107071). The relaxed volume is 19.6% larger. In the measured cell, the relaxed fractional coordinates put every atom within 0.10 Å of its measured place."], "notes_on_the_results": {"notes": ["Relaxed PtGe: space group Pnma, 8 atoms in the primitive cell, 19.22 Å³ per atom, 11.56 g/cm³", "Neighbours: Pt has 6 Ge at 2.58 to 2.83 Å and 4 Pt (2 at 3.11 and 2 at 3.26 Å). Ge has 6 Pt at 2.58 to 2.83 Å [distorted trigonal prism]. The shortest Ge–Ge distance is 3.31 Å.", "Formation energy: −0.335 eV per atom, from fcc Pt (space group Fm-3m) and Ge (space group Fd-3m).", "Magnetism: no moments. No lower state came from starting with parallel spins.", "Band gap (vdW-DF2): none, so it is a metal. The density of states at the Fermi level, averaged over about 0.1 eV, is 0.38 per eV per atom."]}, "run_times": {"this_calculation": ["VASP, vdW-DF2 single point, 4 runs (8 atoms): from 45 s (160 k-points, light settings) to 2.5 min (300 k-points) on 16 vCPUs (AMD EPYC), summing to 6.5 min.", "The learned potential PET-OMat, finite-difference Hessian to precondition DFT's relaxation, 2 runs (8 atoms): 10 to 11 s each on 4 vCPUs (AMD EPYC).", "VASP, vdW-DF2 relaxation, 2 runs (8 atoms, 5 steps): 5.9 min (144 k-points) and 9.8 min (300 k-points) on 16 vCPUs (AMD EPYC).", "VASP, vdW-DF2 single point with band energies (8 atoms, 300 k-points, bands at 160 k-points): 3.8 min on 16 vCPUs (AMD EPYC).", "Together these used 7.0 vCPU-hours."]}}